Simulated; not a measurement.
{"formula": "CoCrO4·H2O", "space_group": "C2/c", "property": "orbital make-up of the electronic states", "method": {"name": "r²SCAN+U (U = 2.3 eV on Co and 1 eV on Cr), with Löwdin's projections of the states", "program": "our DFT code", "known_error": "In our tests on eleven compounds of Cr to Ni, VASP's U, which acts on other orbitals than our DFT code's, gave the d states 1 to 9 points more of the valence edge, in one made the lowest empty state another band's, and moved the d states' centre up by up to 0.4 eV and the anion's p down by up to 0.6 in the five where those were compared, while another choice of orbitals often changes a share by 10 to 60% of itself."}, "notes": ["Our DFT code projects the states on free atoms' orbitals, made orthogonal by Löwdin's method, and our own script averages over energy, so counts and shares are approximate.", "A shell's centre is the mean energy of the middle 80% of its filled states, over all its element's atoms, and its marks are the means around their 10% and 90% points. Its count includes its share of the bonds, so a formally empty shell has one too.", "What a shell has below the lowest energy that is counted, as in the 2s bands of N, O and F, is left out, so its count can be short.", "Energies are from the valence-band top, and states are counted down to −12 eV. A shell may have gaps between its marks, so its centre is a mean and needn't be a level. Weight in a distant band can pull a mark far out, and the centre too.", "The U lowers the filled states of the shell that it acts on and raises the empty ones, so these figures depend on its size.", "The shares of the highest filled and the lowest empty state are means over any states that are degenerate with them. Those within 0.3 eV can differ, since a flatter band nearby can outweigh that state.", "The rest of the states lies in shells that aren't named, such as most elements' outer s, or in no orbital, as between the atoms. Most metals' empty p shells aren't projected on, so their neighbours' counts and shares take in part of that weight.", "The remaining notes are on the crystal's structure and ground state.", "In our tests on oxides, the gap in r²SCAN with a U missed measured ones by 0.5 eV on average, and was about as often too wide as too narrow.", "r²SCAN+U can choose the wrong magnetic order, or give one to a crystal that really has none."], "caution": "The crystal's structure or ground state is in some doubt; see the notes after the results.", "structure": {"cell": {"a": 7.005, "b": 8.125, "c": 7.745, "beta": 117.97}, "sites": [["Co", "4a", 0, 0, 0], ["Cr", "4e", 0, 0.332, 0.25], ["O", "4e", 0, 0.869, 0.25], ["O", "8f", 0.1107, 0.2149, 0.1462], ["O", "8f", 0.1895, 0.4461, 0.4152], ["H", "8f", 0.1279, 0.2033, 0.7996]], "relaxed_in": "r²SCAN+U (U = 2.3 eV on Co and 1 eV on Cr)", "starting_structure": "a calculated one from the Open Quantum Materials Database"}, "values": {"filled_shells": {"Co 3d": {"electrons_per_atom": 7.1, "centre_eV": -2.5, "lower_mark_eV": -5.4, "upper_mark_eV": -0.3}, "Cr 3d": {"electrons_per_atom": 3.9, "centre_eV": -4.38, "lower_mark_eV": -5.6, "upper_mark_eV": -2.6}, "O 2p": {"electrons_per_atom": 4.8, "centre_eV": -3.4, "lower_mark_eV": -6.4, "upper_mark_eV": -1.1}, "H 1s": {"electrons_per_atom": 0.3, "centre_eV": -7.94, "lower_mark_eV": -8.5, "upper_mark_eV": -4.8}}, "shares_within_0.3_eV_of_the_valence_band_top_percent": {"Co 3d": 62, "O 2p": 34, "Cr 3d": 2, "the rest": 1}, "shares_within_0.3_eV_of_the_conduction_band_bottom_percent": {"Cr 3d": 55, "O 2p": 31, "Co 3d": 6, "H 1s": 1, "the rest": 7}, "shares_of_the_highest_filled_state_percent": {"Co 3d": 56, "O 2p": 42, "Cr 3d": 1, "the rest": 1}, "shares_of_the_lowest_empty_state_percent": {"Cr 3d": 57, "O 2p": 26, "Co 3d": 3, "H 1s": 2, "the rest": 11}}, "ground_state": {"method": "r²SCAN+U", "program": "our DFT code", "energy_above_hull_meV_per_atom": 0, "magnetic_order": "antiferromagnetic"}, "notes_on_the_results": {"notes": ["The remaining notes are on the crystal's structure and ground state.", "The electrons with a U may settle in several states, and this is the lowest that a search found in this cell."]}, "run_times": {"this_property": ["Our DFT code, r²SCAN+U single point with density of states (18 atoms, 100 k-points, 968-point k-mesh for the density of states, spin-polarised): 98 s on 16 vCPUs (Intel Xeon)."]}}